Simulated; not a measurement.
{"step": "CH3CHCH* → CH3CCH* + H*", "face": "W(110)", "about": "Part of a network of reactions for the thermal atomic layer deposition of W on itself. The slab was cut from the crystal at rev-vdW-DF2's lattice (a = 3.172 Å), and is 6.7 Å thick, with its lowest 50% of atoms held. In rev-vdW-DF2's tests of this slab with Cl, CO and an adatom, a finer k-mesh than the energies' moved an energy of adsorption by up to 0.04 eV (2.1%), a wider cell (where the site was the same) by 0.010 eV (0.5%), and more held layers by 0.02 eV (0.8%), where the percentages are of those energies' mean size.", "method": "Plane-wave PAW DFT in our DFT code. rev-vdW-DF2 made the structures and vibrations, from starts that learned potentials proposed, and r²SCAN+rVV10, optB88-vdW and RPBE are single points on those structures. optB88-vdW is close kin to rev-vdW-DF2, so their agreement shows little, and RPBE has no dispersion, so it binds large fragments too weakly. A star marks what is adsorbed. Each fragment is alone in its cell on a clean face, where a film that grows is crowded and rough. Energies are electronic, with no zero-point energy unless they say so. The slab is W64, with its lowest 32 atoms held, in a cell of 1.14 nm² by 25 Å, with a dipole correction. Its k-mesh is 3×3 for structures and 3×3 for energies, which are extrapolated from a Gaussian smearing of 0.2 eV. Each energy had a search for lower electronic states. rev-vdW-DF2's also tested for a magnet, and the other methods have spin only where it found one. Wavenumbers are with the slab held still, so by the reduced mass the stretch of a bond to one of its atoms is too low, by up to about half where that atom is much the lighter. Reactants and products are each at their lowest found, and apart, from runs that aren't among those timed here. Atoms count as bonded within 1.22 times the sum of their covalent radii plus 0.1 Å, and hollows of different stacking aren't told apart.", "search": "The learned potential PET-MAD began 18 scans and 40 guesses with the bonds half made, and refined the lowest, which it also tried at 24 other places. Another learned potential climbed from 32 copies of the lowest tops. DFT tried 1 of the lowest paths, and a lower one may exist. Moves between sites and conformers are taken to be faster than the step. One calculator jumped between all these structures, which is the likely cause of any warning on its trajectory's energy.", "known_errors": ["Against 15 barriers of small molecules on Ru, Rh, Ir and NiAl, derived from measurements (three are those of functionals that match molecular beams, one of them RPBE), the mean absolute error was 0.41 eV (46% of the mean size) in rev-vdW-DF2, 0.50 (55%) in r²SCAN+rVV10, 0.35 (39%) in optB88-vdW and 0.16 (18%) in RPBE. On average rev-vdW-DF2 put the 7 from the gas 0.56 eV (77%) too low, the 5 splittings on the surface 0.29 eV (31%) too low and the 3 recombinations 0.28 eV (22%) too high. In rev-vdW-DF2, 29 differences between them of over 0.2 eV (0.87 on average) were 58% off, and 86% had the right sign. So rev-vdW-DF2 missed our pass mark (0.2 eV and 25%, with differences under 50% off and 85% right in sign). RPBE met it. Trends between faces are barely tested. No measured case had a halogen, a precursor or a large ligand, or was on Mo or a silicide.", "A random 162 steps were searched again on PET-MAD alone, about three times as hard and from another seed. In rev-vdW-DF2 its top was over 0.1 eV lower (about 14% of a typical barrier) in 24, and that much higher in 11. Only 10 of the lower ones were converged saddles that lead to the products, and those were at most 0.5 eV lower.", "As a test of the program alone, VASP made r²SCAN+rVV10 single points on the same structures for 1099 steps of smaller fragments without spin. Its barriers differed from our DFT code's by a mean 0.004 eV (0.6% of their mean size), and by at most 0.03."], "outcome": "The top is a saddle that was converged on DFT's forces, with a negative curvature along its mode. DFT relaxations from its two sides gave the structures before and after it. Those could stop at 0.05 eV/Å, so either may be a shelf and no true minimum. The saddle's mode hardly changes the reacting C–H distance, so it's mainly another motion, such as a turn, a slide or an approach to the slab.", "top_above_the_reactants_eV": {"rev-vdW-DF2": 0.05, "r²SCAN+rVV10": 0.0, "optB88-vdW": 0.08, "RPBE": 0.05, "range": "0.08 eV, of values near zero (0.08 eV without RPBE)"}, "reaction_energy_eV": {"rev-vdW-DF2": -1.36, "r²SCAN+rVV10": -1.58, "optB88-vdW": -1.31, "RPBE": -1.35, "range": "0.27 eV, 19% of their mean size (0.27 eV without RPBE)", "signs": "agree"}, "rates": {"about": "By transition-state theory, at kT/h over the highest in free energy of the top and the two sides, with no tunnelling, diffusion or count of equivalent paths. Where two fragments meet, a constant is per site, and is to be multiplied by both coverages. The adsorbate's atoms vibrate harmonically on a rigid slab, with imaginary modes and those under 50 cm⁻¹ raised to that, which understates the entropy of what is loosely bound.", "°C": [200, 300, 400], "forward": {"rev-vdW-DF2_zero_point_change_to_the_top_eV": -0.03, "rev-vdW-DF2_prefactor_over_the_top_at_300_°C_per_s": "3.2e+12", "log10_rate_constant_per_s": {"rev-vdW-DF2": [12.3, 12.4, 12.4], "r²SCAN+rVV10": [12.8, 12.8, 12.7], "optB88-vdW": [12.0, 12.1, 12.2], "RPBE": [12.4, 12.4, 12.4], "range": [0.8, 0.7, 0.5], "range_without_RPBE": [0.8, 0.7, 0.5]}}, "backward": {"rev-vdW-DF2_zero_point_change_to_the_top_eV": 0.04, "rev-vdW-DF2_prefactor_over_the_top_at_300_°C_per_s": "4.3e+12", "log10_rate_constant_per_s": {"rev-vdW-DF2": [-2.8, -0.1, 1.8], "r²SCAN+rVV10": [-4.7, -1.7, 0.5], "optB88-vdW": [-2.6, 0.0, 1.9], "RPBE": [-2.7, 0.0, 1.8], "range": [2.1, 1.7, 1.4], "range_without_RPBE": [2.1, 1.7, 1.4]}}}, "in_rev-vdW-DF2": {"apart": {"CH3CHCH*": "C to 3 W; C to 2 W; H to 1 W", "CH3CCH*": "C to 3 W (×2)", "H*": "H to 3 W"}, "along_the_path": {"before": {"eV_against_the_top_on_the_structures_mesh": -0.06, "parting_C3–H4_Å": 1.17, "bonded": "C to 3 W; C to 2 W; H to 1 W"}, "top": {"eV_against_the_top_on_the_structures_mesh": 0.0, "parting_C3–H4_Å": 1.24, "bonded": "C to 3 W; C to 2 W; H to 1 W"}, "after": {"eV_against_the_top_on_the_structures_mesh": -1.38, "parting_C3–H4_Å": 3.22, "bonded": "C to 3 W (×2); H to 3 W"}}, "at_the_top": {"bonds_to_the_slab_Å": {"C1–W(s)": [2.17, 2.28, 2.3], "C3–W(s)": [2.28, 2.33], "H4–W(s)": [1.96]}, "own_bonds_Å": {"C1–H2": 1.11, "C1–C3": 1.48, "C3–H4": 1.24, "C3–C5": 1.52, "C5–H6": 1.1, "C5–H7": 1.1, "C5–H8": 1.1}, "bader_charge_e": -1.09, "bader_charges_e": {"C1": -0.75, "H2": 0.06, "C3": -0.4, "H4": -0.08, "C5": 0.03, "H6": 0.02, "H7": 0.01, "H8": 0.02}, "work_function_eV": {"clean": 5.02, "with_it": 4.52}, "d_band_centre_of_the_bonded_atoms_when_clean_eV": 0.0, "largest_move_of_a_slab_atom_Å": 0.09, "wavenumbers_cm-1": "89i 150 168 245 289 377 400 531 729 865 906 972 1015 1102 1106 1302 1345 1420 1427 1623 2900 2924 2994 3023", "structure_Å": "C1 0.00 0.00 1.53; H2 0.54 -0.33 2.43; C3 -1.01 1.05 1.77; H4 -2.15 0.60 1.62; C5 -1.05 1.68 3.16; H6 -0.06 2.08 3.41; H7 -1.32 0.92 3.92; H8 -1.78 2.49 3.20; W(s) -1.47 -0.97 0.06; W(s) 1.28 -0.90 0.03; W(s) 0.34 1.71 0.06; W(s) -2.42 1.73 0.05"}}, "run_times": ["a search for a fragment's poses with the learned potential PET-MAD (72 atoms): 354 s on 16 vCPUs (AMD EPYC).", "a search for a step's saddles with the learned potential PET-MAD (72 atoms): 792 s on 16 vCPUs (AMD EPYC).", "rev-vdW-DF2 search for a saddle and its ends in our DFT code, with the learned potential PET-MAD choosing the steps (72 atoms): 2,539 s on 16 vCPUs (Intel Xeon).", "rev-vdW-DF2 relaxation of a slab in our DFT code (64 atoms): 78 s on 16 vCPUs (Intel Xeon).", "rev-vdW-DF2 single point on a slab in our DFT code, with a search for lower electronic states, 3 runs (64 to 72 atoms): 122 to 451 s each on 16 vCPUs (AMD EPYC, Intel Xeon).", "r²SCAN+rVV10 single point on a slab in our DFT code, with a search for lower electronic states, 2 runs (64 to 72 atoms): 151 to 176 s each on 16 vCPUs (AMD EPYC).", "optB88-vdW single point on a slab in our DFT code, with a search for lower electronic states, 2 runs (64 to 72 atoms): 45 to 90 s each on 16 vCPUs (AMD EPYC, Intel Xeon).", "RPBE single point on a slab in our DFT code, with a search for lower electronic states, 2 runs (64 to 72 atoms): 29 to 40 s each on 16 vCPUs (AMD EPYC).", "searches for saddles and their ends with a learned potential, and not DFT (72 atoms): 26 s on one shared H100.", "rev-vdW-DF2 force constants of an adsorbate by finite differences in our DFT code, 2 runs (72 atoms): 646 to 650 s each on 16 vCPUs (AMD EPYC)."]}